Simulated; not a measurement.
{"formula": "RuAsTe", "space_group": "P2_1/c", "property": "lattice thermal conductivity", "of": {"temperature_K": 600}, "method": {"name": "the phonons' Boltzmann equation with three-phonon, four-phonon and isotope scattering, and wave-like tunnelling between branches, on forces from r²SCAN", "program": "The DFT code, phono3py 4.13 and FourPhonon 1.3, with our own scripts for the force constants", "known_error": "In our test of r²SCAN near 300 K on 44 crystals that are bonded in three dimensions, it lay typically 13% above single crystals' measured values and 50% above polycrystals', and one in ten was off by a factor of 2."}, "notes": ["The crystal is taken as perfectly ordered, and any mixing of its elements on one kind of site, as in a solid solution, would usually lower the conductivity, and greatly if their masses differ widely.", "The conductivity is a mean over directions, for the perfect lattice as it is at 0 K, whether or not that survives to this temperature.", "The force constants were fitted to the forces in 118 randomly displaced supercells, with Born charges found by perturbation theory with r²SCAN.", "The strongest bonds set the cubic forces' share, which says little of a loosely held atom.", "The carriers' medians are weighted by the heat that each mode carries, and that of the free path needn't be the product of the other two. These medians follow whichever modes still carry the heat, so more scattering can raise them.", "Branches are counted from the lowest at each wavevector.", "The phonons' mesh has 729 wavevectors, and a listed mode's share of the heat is that of all its equivalent wavevectors together. The modes nearest Γ also stand for the longer waves that the mesh misses, so their shares, and those of the lowest frequencies, depend on the mesh.", "Tunnelling between branches is in the conductivity, and is left out of the shares of the heat and of the medians.", "The grains' walls are taken to scatter every phonon. The values by axis within one grain include tunnelling.", "Wavevectors q are in the reciprocal axes of the conventional cell.", "The values leave out spin–orbit coupling.", "The remaining notes are on the crystal's structure and ground state.", "A crystal with this formula and space group has been made, but this one began from another, predicted structure, and needn't have the same arrangement of atoms."], "caution": "The crystal's structure or ground state is in some doubt; see the notes after the results.", "structure": {"cell": {"a": 6.357, "b": 6.332, "c": 6.471, "beta": 113.44}, "sites": [["Ru", "4e", 0.2361, 0.0077, 0.2115], ["As", "4e", 0.3585, 0.1365, 0.6153], ["Te", "4e", 0.1629, 0.6283, 0.3144]], "relaxed_in": "r²SCAN", "starting_structure": "a guess, made by putting other elements into a known structure and scaling its cell"}, "values": {"conductivity_W_per_m_K": 9.0, "conductivity_by_axis_W_per_m_K": {"a": 8.8, "b": 9.3, "c": 9.6}, "principal_conductivities_W_per_m_K": [8.1, 9.3, 9.7], "isotopically_pure_conductivity_W_per_m_K": 9.3, "conductivity_in_100_nm_grains_W_per_m_K": 6.1, "conductivity_by_axis_within_one_100_nm_grain_W_per_m_K": {"a": 5.9, "b": 6.4, "c": 6.5}, "frequency_below_which_heat_is_carried_in_100_nm_grains_cm-1": {"50%": 88, "90%": 175}, "percent_of_heat_by_the_lowest_three_branches_in_100_nm_grains": 60, "lattice_thermal_diffusivity_mm2_per_s": 4.4, "isochoric_heat_capacity_MJ_per_m3_K": 2.04, "heat_carriers": {"median_free_path_nm": 39, "median_speed_km_per_s": 2.7, "median_lifetime_ps": 13, "percent_of_heat_capacity_that_carries_half_the_heat": 2.3}, "frequency_below_which_heat_is_carried_cm-1": {"50%": 74, "90%": 164}, "percent_of_heat_by_frequency_cm-1": {"0 to 20": 4, "20 to 40": 15, "40 to 60": 15, "60 to 80": 21, "80 to 100": 16, "100 to 120": 9, "120 to 140": 6, "140 to 160": 3, "160 to 180": 5, "180 to 200": 3, "over 200": 3}, "percent_of_heat_by_branch": {"1": 28, "2": 20, "3": 22, "4": 4, "5": 4, "6": 2, "7 to 36": 19}, "modes_that_carry_the_most_heat": [{"branch": 3, "at": "q = (1/9, 0, −1/9)", "equivalent_wavevectors": 2, "frequency_cm-1": 36, "speed_km_per_s": 5.2, "lifetime_ps": 47, "percent_of_heat": 1.3}, {"branch": 3, "at": "q = (0, 0, 1/9)", "equivalent_wavevectors": 2, "frequency_cm-1": 35, "speed_km_per_s": 5.5, "lifetime_ps": 40, "percent_of_heat": 1.2}, {"branch": 1, "at": "q = (1/9, 0, 0)", "equivalent_wavevectors": 2, "frequency_cm-1": 17, "speed_km_per_s": 2.8, "lifetime_ps": 150, "percent_of_heat": 1.2}, {"branch": 3, "at": "q = (1/9, 0, 0)", "equivalent_wavevectors": 2, "frequency_cm-1": 34, "speed_km_per_s": 5.3, "lifetime_ps": 43, "percent_of_heat": 1.2}, {"branch": 3, "at": "q = (0, 1/9, 1/9)", "equivalent_wavevectors": 4, "frequency_cm-1": 46, "speed_km_per_s": 5.4, "lifetime_ps": 22, "percent_of_heat": 1.1}, {"branch": 3, "at": "q = (0, 1/9, 0)", "equivalent_wavevectors": 2, "frequency_cm-1": 35, "speed_km_per_s": 5.8, "lifetime_ps": 32, "percent_of_heat": 1.1}, {"branch": 3, "at": "q = (1/9, 1/9, 0)", "equivalent_wavevectors": 4, "frequency_cm-1": 46, "speed_km_per_s": 5.2, "lifetime_ps": 22, "percent_of_heat": 1.0}, {"branch": 1, "at": "q = (0, 1/9, 0)", "equivalent_wavevectors": 2, "frequency_cm-1": 16, "speed_km_per_s": 2.8, "lifetime_ps": 140, "percent_of_heat": 1.0}], "heat_capacity_weighted_anharmonic_linewidth_percent_of_frequency": 0.54, "cubic_forces_at_classical_thermal_displacements_percent_of_harmonic": 17, "four_phonon_percent_of_heat_carrying_phonons_scattering": 7, "tunnelling_percent_of_conductivity": 2}, "ground_state": {"method": "r²SCAN", "program": "dft", "energy_above_hull_meV_per_atom": 136, "magnetic_order": "none"}, "notes_on_the_results": {"notes": ["The direction of the lowest principal value lies 19° from the normal to b and c.", "The conductivity would be 10% higher without four-phonon scattering, and 1% lower in the relaxation-time approximation.", "Our own correction for the longest sound waves, which phono3py's mesh samples poorly, gives 8% of the conductivity.", "By the fitted force constants, the lowest optical mode at Γ is 94 cm⁻¹, with 62% of its kinetic energy on Te, 25% on As and 13% on Ru; and the lowest mode of the waves that double the cell, at q = (1/2, 0, 0), is 65 cm⁻¹, moving the atoms mostly along c, with 52% of its kinetic energy on Te, 28% on Ru and 20% on As. A mode can be low because its atoms are heavy, so these shares needn't show which atom is held most loosely.", "A separate calculation of its harmonic spectrum, by frozen waves, found no imaginary mode at its own wavevectors.", "The remaining notes are on the crystal's structure and ground state.", "The crystal lies 136 meV per atom above another structure of this formula, one from the Materials Project in space group P2_1/c too but with its atoms arranged differently.", "In r²SCAN, a gap as narrow as this crystal's is often half the real one, or less."]}, "run_times": {"this_property": ["Drawing of randomly displaced supercells: 1 s on 4 vCPUs (AMD EPYC).", "r²SCAN single point, 122 runs: from 17 s (36 atoms, 24 k-points) to 90 s (60 atoms, 72 k-points) on 16 vCPUs, summing to 78 min.", "r²SCAN DFPT permittivity and Born charges with their ground state (12 atoms, 180 k-points, further k-points of its own for the field's response): 2.2 min on 16 vCPUs (Intel Xeon).", "phono3py and FourPhonon, phonon Boltzmann transport with three-phonon scattering and randomly sampled four-phonon processes, after a fit of force constants to given forces (12 atoms, 729 three-phonon q-points): 7.8 min on 16 vCPUs (AMD EPYC).", "Together these used 24 vCPU-hours."]}}